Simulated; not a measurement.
{"formula": "C30H30N2O16Tm2", "space_group": "P-1", "property": "relaxed structure and formation energy", "method": {"name": "r²SCAN+rVV10", "program": "our DFT code", "known_error": "On molecular and organic crystals with hydrogen in our tests, none with a Hubbard U, it put 14 formation energies 0.1 eV per atom below their measured enthalpies, and made volumes 5% too small, on average. Its competing phases and elements may have used any of our builds. Put on one zero, their energies agreed within 0.13 meV per atom in nine of ten, but about one magnetic run in fifty ended in another state."}, "notes": ["The hull is built from a list of measured and predicted phases of these elements, in the same method. Most of those were relaxed by a learned potential and then loosely by DFT, which in a few left the potential's cell as it was.", "The formation energy leaves out zero-point energy, which matters with so much hydrogen.", "An organic compound can lie far above the hull and still keep, since its bonds change only over high barriers.", "The groups are judged by their atoms' distances, and leave out bonds to metals.", "A label such as H1 counts that element's sites, in the structure's order.", "Our list of phases has no other structure of this formula, so none was compared.", "Tm is calculated as trivalent, with its 4f electrons held in the core, so their moment and levels are left out. Its PAW file is pslibrary's, regenerated with an added f projector that was set by agreement with VASP.", "Holding 4f in the core leaves false steps in formation energy from one lanthanide to the next. In our tests against measurement, and relative to La₂O₃, the sesquioxides in plain r²SCAN are bound too weakly by 0.4 eV for each Pr, 0.25 for Nd and 0.1 for Sm, and too strongly by up to 0.1 for Tb to Er and 0.2 for Tm. Gd's and Lu's, with 4f in the valence, are 0.15 and 0.2 too weak on that scale. The steps are smaller in alloys. The energy above the hull mostly cancels these steps. A frozen 4f shell overstates the lanthanides' contraction. In our r²SCAN tests against measured cells, insulators' volumes were typically 2% too large with Pr or Nd and 1 to 2% too small with Dy to Tm, against 0.5% too large with Y, La or Lu. Tm's empty 4f level may really lie below the conduction band, and narrow the gap.", "The gap in r²SCAN+rVV10 is usually too narrow, unless a real 4f level lies inside it."], "caution": "Some of these results are doubtful; see the notes after them.", "values": {"formation_energy_eV_per_atom": -0.666, "energy_above_hull_meV_per_atom": 147, "band_gap_eV": 3.49, "gap_is_direct": true, "least_direct_gap_eV": 3.49, "density_g_per_cm3": 2.19, "volume_Å3_per_atom": 9.6, "magnetic_order_without_4f_moments": "none", "covalent_groups_of_non_metals_per_formula_unit": {"C3H7NO": 2, "C8H4O4": 3, "H2O": 2}, "dimensions_of_bonding": 3, "is_polar": false, "nearest_neighbours_Å": {"H–O": 0.98, "H–C": 1.08, "C–O": 1.25, "N–C": 1.32, "C–C": 1.38, "Tm–O": 2.27}, "neighbours": {"N": "3 C (1 at 1.32, 1 at 1.45 and 1 at 1.46 Å)", "H1, H2, H3, H4, H5, H6, H8, H9, H11, H12, H13, H14 and H15": "1 C at 1.08 to 1.10 Å", "H7": "1 O at 0.98 Å, facing 1 O at 1.75 Å (O–H···O 174°)", "H10": "1 O at 0.98 Å, facing 1 O at 1.74 Å (O–H···O 173°)", "Tm": "8 O at 2.27 to 2.38 Å [1 more O at 3.05 Å]", "C1 and C9": "3 H at 1.09 Å and 1 N at 1.45 to 1.46 Å", "C2, C3, C5, C7, C13 and C15": "1 H at 1.08 Å and 2 C at 1.38 to 1.40 Å (C–C–C 119 to 121°)", "C4, C6 and C14": "3 C at 1.39 to 1.49 Å", "C8, C11 and C12": "2 O at 1.26 to 1.28 Å (120 to 123° apart) and 1 C at 1.49 Å", "C10": "1 H at 1.10 Å, 1 O at 1.25 Å and 1 N at 1.32 Å (O–C–N 124°)", "O1, O3, O4, O5, O6, O7 and O8": "1 C at 1.25 to 1.28 Å and 1 Tm at 2.27 to 2.38 Å", "O2": "2 H at 0.98 Å (107° apart) and 1 Tm at 2.29 Å"}, "lowest_mixture_of_other_formulas": [{"formula": "C", "share_of_atoms": 0.369}, {"formula": "H2O", "space_group": "R-3", "share_of_atoms": 0.263, "formation_energy_eV_per_atom": -1.067, "structure_is_from": "the Materials Project"}, {"formula": "Tm(OH)3", "space_group": "P6_3/m", "share_of_atoms": 0.175, "formation_energy_eV_per_atom": -2.187, "structure_is_from": "the Materials Project"}, {"formula": "(NH4)2CO3·H2O", "space_group": "Pnma", "share_of_atoms": 0.106, "formation_energy_eV_per_atom": -0.855, "structure_is_from": "OQMD"}, {"formula": "NH3·H2O", "space_group": "Pbca", "share_of_atoms": 0.087, "formation_energy_eV_per_atom": -0.675}], "energy_above_that_mixture_meV_per_atom": 147}, "structure": {"cell": {"a": 8.422, "b": 10.208, "c": 10.732, "alpha": 61.9, "beta": 70.95, "gamma": 84.23}, "sites": [["N", "2i", 0.117, 0.2242, 0.2917], ["H", "2i", -0.0942, 0.0854, 0.452], ["H", "2i", -0.0453, 0.2328, 0.4827], ["H", "2i", 0.0341, 0.333, 0.8871], ["H", "2i", 0.137, 0.729, 0.6566], ["H", "2i", 0.1437, 0.1713, 0.7339], ["H", "2i", 0.0545, 0.1497, 0.1612], ["H", "2i", 0.0774, 0.4214, 0.609], ["H", "2i", 0.254, 0.6202, 0.9832], ["H", "2i", 0.1592, 0.0208, 0.2849], ["H", "2i", 0.2376, 0.4282, 0.6524], ["H", "2i", 0.3035, 0.9829, 0.8887], ["H", "2i", 0.2734, 0.1788, 0.1215], ["H", "2i", 0.3448, 0.3426, 0.1716], ["H", "2i", 0.4777, 0.7419, 0.7012], ["H", "2i", 0.5221, 0.956, 0.741], ["Tm", "2i", 0.3654, 0.5657, 0.3328], ["C", "2i", -0.0495, 0.2016, 0.3998], ["C", "2i", 0.0169, 0.4066, 0.9362], ["C", "2i", 0.0813, 0.096, 0.8503], ["C", "2i", 0.0898, 0.8937, 0.0855], ["C", "2i", 0.1426, 0.5687, 0.9903], ["C", "2i", 0.1593, 0.4742, 0.9267], ["C", "2i", 0.1705, 0.9908, 0.9358], ["C", "2i", 0.185, 0.7744, 0.1732], ["C", "2i", 0.1531, 0.1385, 0.2104], ["C", "2i", 0.2277, 0.3268, 0.2621], ["C", "2i", 0.3292, 0.4435, 0.8501], ["C", "2i", 0.4569, 0.7523, 0.4527], ["C", "2i", 0.4897, 0.8553, 0.6135], ["C", "2i", 0.479, 0.8806, 0.477], ["C", "2i", 0.5119, 0.9741, 0.6361], ["O", "2i", 0.1121, 0.6872, 0.3106], ["O", "2i", 0.1868, 0.4749, 0.5721], ["O", "2i", 0.203, 0.4022, 0.3296], ["O", "2i", 0.3355, 0.758, 0.1109], ["O", "2i", 0.3435, 0.3662, 0.7826], ["O", "2i", 0.3925, 0.7742, 0.3546], ["O", "2i", 0.4581, 0.496, 0.8504], ["O", "2i", 0.5022, 0.6267, 0.5319]], "relaxed_in": "r²SCAN+rVV10", "before_relaxation": {"source": "a measured one from the Crystallography Open Database", "space_group": "P-1", "cell": {"a": 8.651, "b": 10.153, "c": 11.17, "alpha": 65.44, "beta": 71.67, "gamma": 78.42}, "sites": [["N", "2i", 0.1715, 0.2297, 0.2614], ["H", "2i", 0.0001, 0.1017, 0.395], ["H", "2i", 0.0428, 0.207, 0.4481], ["H", "2i", 0.0439, 0.3545, 0.8769], ["H", "2i", 0.0626, 0.7335, 0.6577], ["H", "2i", 0.1336, 0.1118, 0.7731], ["H", "2i", 0.1432, 0.1763, 0.1168], ["H", "2i", 0.144, 0.3805, 0.5756], ["H", "2i", 0.2132, 0.6183, 0.9847], ["H", "2i", 0.2221, 0.0476, 0.2237], ["H", "2i", 0.23, 0.4317, 0.6317], ["H", "2i", 0.2697, 0.9298, 0.9189], ["H", "2i", 0.3269, 0.1741, 0.1115], ["H", "2i", 0.3533, 0.349, 0.1707], ["H", "2i", 0.4259, 0.7821, 0.6801], ["H", "2i", 0.4793, 0.9729, 0.7205], ["Tm", "2i", 0.3679, 0.5597, 0.3472], ["C", "2i", 0.026, 0.1987, 0.3707], ["C", "2i", 0.0261, 0.4129, 0.9266], ["C", "2i", 0.0793, 0.0674, 0.8644], ["C", "2i", 0.0819, 0.8882, 0.089], ["C", "2i", 0.1279, 0.5708, 0.9909], ["C", "2i", 0.1542, 0.4829, 0.9174], ["C", "2i", 0.1607, 0.9578, 0.9519], ["C", "2i", 0.1742, 0.7686, 0.1791], ["C", "2i", 0.2201, 0.1501, 0.1706], ["C", "2i", 0.2615, 0.3283, 0.2445], ["C", "2i", 0.3202, 0.4615, 0.8309], ["C", "2i", 0.4299, 0.7661, 0.4476], ["C", "2i", 0.4551, 0.8692, 0.608], ["C", "2i", 0.4661, 0.886, 0.4764], ["C", "2i", 0.488, 0.9835, 0.6319], ["O", "2i", 0.1022, 0.7011, 0.3039], ["O", "2i", 0.1804, 0.4552, 0.57], ["O", "2i", 0.2328, 0.3954, 0.3196], ["O", "2i", 0.3213, 0.7344, 0.1315], ["O", "2i", 0.3433, 0.3813, 0.7637], ["O", "2i", 0.368, 0.7994, 0.35], ["O", "2i", 0.4355, 0.5236, 0.8251], ["O", "2i", 0.4623, 0.6343, 0.5189]]}}, "measured": ["Measured at an unlisted temperature: a = 8.651 Å, b = 10.153 Å, c = 11.170 Å, α = 65.44°, β = 71.67° and γ = 78.42° (He et al., Crystal Growth & Design, 2013; COD 4510674). The relaxed volume is 9.1% smaller. In the measured cell, the relaxed fractional coordinates put the farthest atom 0.86 Å from its measured place."], "notes_on_the_results": {"notes": ["DFT reaches this structure both by itself and after a learned potential has taken the relaxation's first steps. No distortion of lower symmetry was looked for, except any that an order of spins or orbitals brings, so the crystal may be unstable against one.", "The crystal's relaxation moved far from the starting structure.", "Its volume ends 9% smaller than in the measured structure from which it began.", "The formation energy is relative to N₂ molecules, H₂ molecules, hcp Tm (taken without spin, though weak 5d moments would lower that metal by about 25 meV per atom in r²SCAN with 4f frozen), graphite and O₂ molecules.", "No moments survive from a start with parallel spins.", "The band gap is direct, at the zone-boundary point k = (0.5, −0.5, 0). Here k is in the reciprocal axes of the conventional cell."]}, "run_times": {"relaxation_and_ground_state": ["The learned potential PET-OMat, first guess at the structure, which DFT may not use (80 atoms): 53 s on 4 vCPUs (AMD EPYC).", "Our DFT code, r²SCAN+rVV10 single point, 3 runs (80 atoms): from 18 s (12 k-points, spin-polarised) to 24 s (60 k-points) on 16 vCPUs (AMD EPYC), summing to 64 s.", "Our DFT code, r²SCAN+rVV10 relaxation, 4 runs (80 atoms): from 11 s (12 k-points, 2 steps) to 66 s (8 k-points, 15 steps) on 16 vCPUs (AMD EPYC), summing to 2.1 min.", "Our DFT code, r²SCAN+rVV10 single point with band energies, 3 runs (80 atoms, 18 k-points): from 20 s (bands at 15 k-points) to 30 s (bands at 38 k-points) on 16 vCPUs (AMD EPYC), summing to 78 s.", "Together these used 75 vCPU-minutes."]}}